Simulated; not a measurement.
{"reaction": "SnCl3(OMe) → SnCl2(OMe) + Cl", "what": "Loss of Cl from trichloro(methoxo)tin as a radical, in the gas", "ligands": {"OMe": "methoxo"}, "about": "Each species is calculated as one uncharged molecule in vacuum, in its lowest form found, whatever its form in a real solid, liquid or vapour. Molecules are chosen to fill series, and some have never been made.", "series": ["Loss of Cl from MCl3(OMe) as a radical, in the gas", "Loss of X from Sn(OMe)X3 as a radical, in the gas", "Loss of Cl from SnCl3Z as a radical, in the gas"], "method": {"program": "The DFT code, in Gaussian basis sets, with all electrons and scalar relativity (X2C).", "structures": "Shapes, conformers and spins were searched with the learned potential OrbMol-v2. The lowest few of each spin were then relaxed in PBE0-D3(BJ), which also gave the harmonic vibrations. That used x2c-TZVPPall on C and H, and the energies' basis on other atoms.", "energies": "Single points on those structures, each with a search for lower electronic states, in x2c-TZVPPall (quadruple zeta from K on) with added diffuse functions, and with no counterpoise correction. Open shells are unrestricted, and so is a singlet where that lowers it. Each species has the spin that is lowest in ωB97M-V, which is the main method. ωB97M(2) is a double hybrid.", "CCSD(T)": "On restricted Hartree–Fock orbitals, in x2c-TZVPPall, plus MP2's change on going to x2c-QZVPPall with added diffuse functions. Hf to Hg instead have cc-pwCVTZ-PP and cc-pwCVQZ-PP, with core potentials. The valence is correlated, with any shells just under it, and the rest is frozen. It isn't extrapolated to a complete basis.", "thermal_terms": "An ideal gas at 1 bar, of rigid rotors with PBE0-D3(BJ)'s unscaled harmonic vibrations. The entropy of modes under about 100 cm⁻¹ is damped by Grimme's formula. Only one conformer counts, so entropies and free energies of floppy molecules are rough. All the methods share these terms, and the spin–orbit shift.", "charges_and_bond_orders": "Intrinsic charges and spin populations come from the DFT code's own form of intrinsic atomic orbitals, and bond orders are Wiberg–Mayer indices in similar orbitals.", "spin_orbit_coupling": "Its shift is that of self-consistent two-component PBE0, in a triple-zeta basis with spin–orbit core potentials on heavy atoms. A light degenerate radical has its first-order lowering instead, and a free F, Cl or Br atom has its hydride's shift plus that lowering (an atom's from the DFT code's built-in PBE atom)."}, "check_against_measurements": "On 36 measured main-group bond enthalpies (nearly all to H, halogens or alkyls, and none of them to Ga or In), ωB97M-V is off by a mean of 10 kJ/mol (3.1%), and passes the marks that were set beforehand. Its changes between like molecules are 18% off, and 40 of the 40 clear ones have the right sign. The other methods' mean errors are PBE0-D3(BJ) 4.7% on 39, r²SCAN-D4 5.4% on 39, ωB97M(2) 3.3%, CCSD(T) 3.3% on 38. Cases that the two ωB97M functionals were probably fitted to don't count for those.", "check_of_the_search": "Of 139 random reactions that were searched again, with 2.5 times the effort and other random starts, 0 of 263 species and 2 of 32 saddles came out over 4 kJ/mol lower. The largest fall in a barrier was 41 kJ/mol (13%). The reaction enthalpies moved by a mean of 0.1 kJ/mol (0.04%). That leaves out 1 whose repeat hadn't ended.", "products_less_reactants": {"enthalpy_at_298_K_kJ_per_mol": {"ωB97M-V": 352.6, "PBE0-D3(BJ)": 343.6, "r²SCAN-D4": 340.1, "ωB97M(2)": 355.5, "CCSD(T)": 350.7}, "agreement": "The 5 values agree on its sign. They span 15 kJ/mol, or 4% of ωB97M-V's.", "its_parts_kJ_per_mol": {"ωB97M-V electronic energy": 359.4, "spin–orbit shift": -3.8, "PBE0-D3(BJ) zero-point energy": -5.1, "heating to 298 K": 2.1}, "PBE0-D3(BJ)_entropy_at_298_K_J_per_mol_K": 143, "ωB97M-V_Gibbs_energy_at_1_bar_kJ_per_mol": {"298 K": 310, "500 K": 280, "700 K": 251}, "D3(BJ)_dispersion's_part_of_PBE0's_value_kJ_per_mol": 6.9}, "the_broken_bond_in_PBE0-D3(BJ)": {"ligand": "Cl", "distances_Å": {"Sn–Cl": 2.3}, "bond_order": 0.83, "relaxed_force_constant_N_per_m": 239, "ligand's_intrinsic_charge_e": -0.35, "ligand's_Bader_charge_e": -0.54, "electronic_energy_to_part_the_unrelaxed_fragments_kJ_per_mol": 358, "their_relaxation_afterwards_kJ_per_mol": {"the rest": -9, "the ligand": 0}}, "ceilings_on_the_rate": {"method": "A rough ceiling, as no path was searched: the equilibrium constant, times the rate at which the two products would rejoin if every collision of hard spheres 5 Å across did so, and at most kT/h. A barrier to rejoining, a change of spin or the need to line up makes the real rate lower, perhaps by powers of ten. It's the forward rate alone, in the high-pressure limit, so a small molecule at a reactor's pressure can be far slower, and a surface far faster. The rates aren't checked against measurements, and an error of 10 kJ/mol changes one 8-fold at 300 °C. The methods share their entropies, whose error can be tenfold too, and isn't in the spread.", "200 °C": {"log10_of_the_rate_per_s": {"ωB97M-V": -21.5, "PBE0-D3(BJ)": -20.5, "r²SCAN-D4": -20.2, "ωB97M(2)": -21.9, "CCSD(T)": -21.3}, "spread_across_methods_in_powers_of_ten": 1.7, "in_ωB97M-V": {"set_by": "the products' parting", "ΔH_kJ_per_mol": 353, "log10_of_the_prefactor_of_exp(−ΔH/RT)_per_s": 17.4}}, "300 °C": {"log10_of_the_rate_per_s": {"ωB97M-V": -14.8, "PBE0-D3(BJ)": -13.9, "r²SCAN-D4": -13.6, "ωB97M(2)": -15.0, "CCSD(T)": -14.6}, "spread_across_methods_in_powers_of_ten": 1.4, "in_ωB97M-V": {"set_by": "the products' parting", "ΔH_kJ_per_mol": 353, "log10_of_the_prefactor_of_exp(−ΔH/RT)_per_s": 17.4}}, "400 °C": {"log10_of_the_rate_per_s": {"ωB97M-V": -10.0, "PBE0-D3(BJ)": -9.3, "r²SCAN-D4": -9.0, "ωB97M(2)": -10.2, "CCSD(T)": -9.9}, "spread_across_methods_in_powers_of_ten": 1.2, "in_ωB97M-V": {"set_by": "the products' parting", "ΔH_kJ_per_mol": 352, "log10_of_the_prefactor_of_exp(−ΔH/RT)_per_s": 17.4}}}, "species": [{"species": "SnCl3(OMe)", "name": "trichloro(methoxo)tin", "formula": "CH3Cl3OSn", "spin": "singlet", "starts_relaxed": {"by the learned potential": 16, "by DFT, until clearly higher": 2}, "in_PBE0-D3(BJ)": {"bonds_to_the_centre": [{"ligand": "Cl", "count": 2, "distances_Å": {"Sn–Cl": 2.3}, "bond_order": 0.83, "relaxed_force_constant_N_per_m": 239, "ligand's_intrinsic_charge_e": -0.35}, {"ligand": "Cl", "count": 1, "distances_Å": {"Sn–Cl": 2.284}, "bond_order": 0.88, "relaxed_force_constant_N_per_m": 256, "ligand's_intrinsic_charge_e": -0.32}, {"ligand": "OMe", "count": 1, "distances_Å": {"Sn–O": 1.932}, "bond_order": 0.74, "relaxed_force_constant_N_per_m": 353, "ligand's_intrinsic_charge_e": -0.43}], "angles_degrees": {"Cl–Sn–Cl": [108, 111], "Cl–Sn–O": [107, 110]}, "centre's_charge_e": {"intrinsic": 1.45, "Bader": 2.17}, "dipole_moment_D": 1.49, "highest_filled_level_eV": -8.74, "orbital_gap_eV": 5.98, "zero_point_energy_kJ_per_mol": 118.9, "entropy_at_298_K_J_per_mol_K": 418, "strongest_harmonic_infrared_bands_[cm⁻¹,km/mol]": [[394, 70], [406, 70], [593, 52], [1086, 191], [3018, 51]], "atoms_Å": "Sn 0.000 0.000 0.000; Cl 1.600 1.064 -1.264; Cl -1.626 -0.803 -1.415; Cl -0.900 1.429 1.538; C 1.447 -2.503 0.248; O 0.806 -1.464 0.970; H 2.272 -2.127 -0.365; H 1.854 -3.198 0.983; H 0.746 -3.046 -0.393"}}, {"species": "SnCl2(OMe)", "name": "dichloro(methoxo)tin", "formula": "CH3Cl2OSn", "spin": "doublet", "⟨S²⟩_in_ωB97M-V": 0.756, "starts_relaxed": {"by the learned potential": 24, "by DFT, until clearly higher": 5}, "in_PBE0-D3(BJ)": {"bonds_to_the_centre": [{"ligand": "Cl", "count": 1, "distances_Å": {"Sn–Cl": 2.351}, "bond_order": 0.85, "relaxed_force_constant_N_per_m": 191, "ligand's_intrinsic_charge_e": -0.37}, {"ligand": "Cl", "count": 1, "distances_Å": {"Sn–Cl": 2.334}, "bond_order": 0.89, "relaxed_force_constant_N_per_m": 203, "ligand's_intrinsic_charge_e": -0.34}, {"ligand": "OMe", "count": 1, "distances_Å": {"Sn–O": 1.967}, "bond_order": 0.81, "relaxed_force_constant_N_per_m": 274, "ligand's_intrinsic_charge_e": -0.39}], "angles_degrees": {"Cl–Sn–Cl": [109], "Cl–Sn–O": [104, 106]}, "centre's_charge_e": {"intrinsic": 1.1, "Bader": 1.64}, "centre's_intrinsic_spin_population": 0.55, "dipole_moment_D": 2.69, "highest_filled_level_eV": -7.36, "orbital_gap_eV": 2.68, "zero_point_energy_kJ_per_mol": 113.9, "entropy_at_298_K_J_per_mol_K": 395, "strongest_harmonic_infrared_bands_[cm⁻¹,km/mol]": [[342, 38], [363, 78], [524, 34], [1081, 120], [3014, 61]], "atoms_Å": "Sn 0.000 0.000 0.000; Cl -0.147 2.049 1.143; Cl -1.936 -0.290 -1.270; C 0.546 -1.296 2.614; O -0.141 -1.390 1.385; H 0.550 -0.279 3.019; H 0.023 -1.944 3.323; H 1.577 -1.652 2.527"}}, {"species": "Cl", "name": "chlorine atom", "formula": "Cl", "smiles": "[Cl]", "spin": "doublet", "⟨S²⟩_in_ωB97M-V": 0.752}], "run_times": ["search over shapes, conformers and spins, with the learned potential OrbMol-v2, 2 runs (8 to 9 atoms): 19 to 28 s each on 4 vCPUs (AMD EPYC).", "PBE0-D3(BJ) relaxations and vibrations, in the DFT code, 3 runs (1 to 9 atoms): 5 to 542 s each on 4 vCPUs (AMD EPYC, Intel Xeon).", "single points in four functionals, with PBE0's charges and bond orders, in the DFT code, 3 runs (1 to 9 atoms): 7 to 89 s each on 4 vCPUs (AMD EPYC, Intel Xeon).", "PBE0 single points without and with spin–orbit coupling, in the DFT code, 3 runs (2 to 9 atoms): 3 to 40 s each on 4 vCPUs (AMD EPYC).", "CCSD(T) in a triple-zeta basis, and MP2 in a quadruple-zeta one, in the DFT code, 2 runs (8 to 9 atoms): 49 to 132 s each on 16 vCPUs (AMD EPYC).", "CCSD(T) in a triple-zeta basis, and MP2 in a quadruple-zeta one, in the DFT code (1 atoms): 4 s on 4 vCPUs (AMD EPYC).", "PBE0-D3(BJ) single points of the two unrelaxed fragments, in the DFT code (8 atoms): 8 s on 4 vCPUs (AMD EPYC)."]}